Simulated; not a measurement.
{"property": "core-level binding energies and their shifts (XPS)", "surface": "bare Ru(0001)", "species": "iPrOH (isopropanol), adsorbed whole. Its O is bonded to 1 Ru of the surface.", "structure_from": "r²SCAN+rVV10 in our DFT code relaxed it, after a search with a learned potential. It's the lowest structure found in which the adsorbate stays whole, and its reactions, which may lead lower, weren't searched for. In that functional it lies at -1.10 eV from the clean slab and the free adsorbate.", "series": ["Core levels after adsorption of water and the alcohols, ROH, on bare Ru(0001), changing the group R", "Core levels after adsorption of iPrOH on the close-packed faces of bare metals, changing the metal", "Core levels after adsorption of iPrOH on the metals, nitrides and oxides that meet in selective deposition, changing the surface", "Core levels after adsorption of iPrOH on Ru(0001), changing how the surface is ended"], "slab": "The slab was cut from the bulk crystal, with 4 atomic layers. The lowest 2 are held at the bulk's places. Here its cell has 64 Ru, 3 C, O and 8 H in all, on 1.01 nm², which makes 0.99 of the added species per nm².", "definition": "A binding energy is the energy that takes one electron out of that atom's core shell, with the other electrons relaxed and the nuclei held, as in the main line of an X-ray photoelectron spectrum (XPS). It counts from the Fermi level. For a shift from a gas, the clean face's work function is added. A shift is this line less the other, so that a positive one is a higher binding energy. Its initial-state part is the change in the depth of the shell's Kohn–Sham level without a hole, and its final-state part is the rest, which is negative where the hole is better screened. Satellites, multiplets and vibrations are left out.", "method": "Plane-wave PAW DFT in VASP 6.6.1, in r²SCAN, RPBE and PBEsol, all on that one structure, with a cutoff of 450 eV, real-space projectors, Gaussian smearing of 0.15 eV, a shifted 3×3 mesh, and the Coulomb kernel cut off across the vacuum. The PAW files are Ru, C, O and H. Each energy is the difference of two self-consistent total energies, with and without the hole (ΔSCF). The hole is spherical and has no spin, and the rest of the core is frozen. The runs have no spin. The electron goes to the Fermi level. Our own classical correction, for a charge and its mirror image with the calculated dipole, takes out the repulsion of the hole's periodic images. Charges are Bader's, from critic2, and count the hole's own. They're only a rough guide to a shift, since a hole makes its atom's basin swell, and the border between two atoms of one element moves easily. So a species' gain of Bader electrons overstates what the hole draws from the slab, most of all where its atom is bonded to the surface. A bond here is a distance within about 0.4 Å of the sum of two covalent radii.", "scale": "The calculation gives only differences, so each functional is made to match one measured line of each element, which no shift depends on: O 1s at 539.9 eV in H2O gas (as given by Ozaki et al., 2016); C 1s at 290.84 eV in CH4 gas (as given by Wang and Chong, 2025); Ru 3d5/2 at 280 eV from the Fermi level in ruthenium (as given by the X-Ray Data Booklet).", "known_errors": "Our lab check was on faces of metals, clean and with atoms or small molecules. r²SCAN missed 19 measured shifts of the substrate's own top atoms by 0.07 eV on average, or 20% of their mean size (RPBE by 0.06 eV and PBEsol by 0.06 eV), and by 0.1 at most, and had the right sign in 15 of the 15 of 0.2 eV or more. It missed 34 binding energies by 0.20 eV on average, or 0.05% (RPBE by 0.26 eV and PBEsol by 0.27 eV), and by 0.7 at most. In a change of those from one species or surface to another it missed by 0.29 eV, or 23% of the changes' mean size. That met our own marks. On the molecules by which we chose the PAW files, r²SCAN's shifts differed on average from those of all-electron PySCF, whose whole core relaxes, by 0.03 eV for O (2%; 8 molecules; 0.05 eV in the final-state part alone), 0.05 eV for C (1%; 10 molecules; 0.03 eV in the final-state part alone) and 0.34 eV for Ru (5%; 3 molecules; 0.07 eV in the final-state part alone). In tests on Al, Cu or Ru, a line moved by 0.02 eV on average and 0.07 at most with the holes twice as far apart, at the same coverage (6 holes, in PBEsol); by 0.01 eV on average and 0.02 at most with a finer k-mesh (6 holes, in PBEsol); by 0.04 eV on average and 0.14 at most with a cutoff of 600 eV and exact projectors (6 holes, in r²SCAN). At the top of a tall species the holes' distance moved one by 0.11 eV. No thicker slab of a metal was tested. No shift of a surface species from a free molecule was checked against measurements, and such a one also has the error of the face's vacuum level. The lines are for this coverage, and include the field of the species in the other cells. In three PBEsol tests outside metals, a quarter of the coverage moved a line by 0.14 to 0.37 eV, or 14 to 27% of the species' change to the vacuum level. A line also depends on its structure: bonds 0.02 Å shorter moved one molecule's Hf 4f by 0.22 eV.", "substrate": {"about": "Its own lines are of a hole in a supercell of 96 atoms of the bulk crystal, at the slab's calculated lattice. The scales' crystals have lattices of their own, so even a pure metal's line can differ a little from the one that sets its scale.", "binding_energy_eV": {"Ru 3d5/2": {"r²SCAN": 279.99, "RPBE": 280.0, "PBEsol": 279.99}}, "clean_face's_work_function_eV": {"r²SCAN": 5.05, "RPBE": 4.87, "PBEsol": 5.17}, "work_function_with_the_species_in_r²SCAN_eV": 4.06}, "lines": [{"line": "O 1s", "atom": "O1", "which_is": "O in iPrOH, bonded to H and C, and to Ru of the surface", "atoms_like_it_with_itself": 1, "bond_lengths_ang": {"H": [0.97], "C": [1.46], "surface Ru": [2.24]}, "height_over_the_clean_face's_outermost_heavy_atom_ang": 2.3, "binding_energy_eV": {"r²SCAN": 532.79, "RPBE": 532.77, "PBEsol": 532.77}, "shifts": [{"from": "free iPrOH's O bonded to H and C", "eV": {"r²SCAN": -0.65, "RPBE": -0.82, "PBEsol": -0.62}, "initial-state_part_in_r²SCAN_eV": 2.57, "final-state_part_in_r²SCAN_eV": -3.22}], "in_r²SCAN": {"bader_charge_without_and_with_the_hole_e": [-1.18, -0.83], "species'_gain_of_bader_electrons_with_the_hole": 0.44, "correction_for_the_hole's_images_already_included_eV": -0.03}}, {"line": "C 1s", "atom": "C2", "which_is": "C in iPrOH, bonded to H, O and 2 C", "atoms_like_it_with_itself": 1, "bond_lengths_ang": {"H": [1.11], "O": [1.46], "C": [1.5, 1.51]}, "height_over_the_clean_face's_outermost_heavy_atom_ang": 3.0, "binding_energy_eV": {"r²SCAN": 286.29, "RPBE": 286.23, "PBEsol": 286.19}, "shifts": [{"from": "free iPrOH's C bonded to H, O and 2 C", "eV": {"r²SCAN": -0.92, "RPBE": -1.07, "PBEsol": -0.94}, "initial-state_part_in_r²SCAN_eV": 1.66, "final-state_part_in_r²SCAN_eV": -2.58}], "in_r²SCAN": {"bader_charge_without_and_with_the_hole_e": [0.46, -0.63], "species'_gain_of_bader_electrons_with_the_hole": 0.41, "correction_for_the_hole's_images_already_included_eV": -0.07}}, {"line": "C 1s", "atom": "C3", "which_is": "C in iPrOH, bonded to 3 H and C", "atoms_like_it_with_itself": 2, "bond_lengths_ang": {"H": [1.09, 1.09, 1.1], "C": [1.5]}, "height_over_the_clean_face's_outermost_heavy_atom_ang": 3.4, "binding_energy_eV": {"r²SCAN": 284.65, "RPBE": 284.66, "PBEsol": 284.52}, "shifts": [{"from": "free iPrOH's C bonded to 3 H and C (the mean of 2 such atoms, at 290.64 eV in r²SCAN, which lie from 290.56 to 290.73)", "eV": {"r²SCAN": -0.95, "RPBE": -1.09, "PBEsol": -0.98}, "initial-state_part_in_r²SCAN_eV": 1.32, "final-state_part_in_r²SCAN_eV": -2.27}], "in_r²SCAN": {"bader_charge_without_and_with_the_hole_e": [0.01, -1.11], "species'_gain_of_bader_electrons_with_the_hole": 0.33, "range_of_the_like_atoms'_initial-state_shifts_from_this_one_eV": [0.0, 0.19], "correction_for_the_hole's_images_already_included_eV": -0.12}}, {"line": "Ru 3d5/2", "atom": "Ru4", "which_is": "surface Ru bonded to 9 Ru, and to O of the species", "atoms_like_it_with_itself": 1, "bond_lengths_ang": {"Ru": "2.60 to 2.73", "species O": [2.24]}, "height_over_the_clean_face's_outermost_heavy_atom_ang": 0.0, "binding_energy_eV": {"r²SCAN": 279.83, "RPBE": 279.82, "PBEsol": 279.86}, "shifts": [{"from": "the substrate's own line", "eV": {"r²SCAN": -0.17, "RPBE": -0.17, "PBEsol": -0.14}, "initial-state_part_in_r²SCAN_eV": -0.12, "final-state_part_in_r²SCAN_eV": -0.05}], "in_r²SCAN": {"bader_charge_without_and_with_the_hole_e": [0.11, -0.17], "correction_for_the_hole's_images_already_included_eV": 0.0}}], "agreement_of_the_functionals": {"shifts_whose_sign_they_agree_on": 4, "shifts_whose_sign_they_disagree_on": 0, "their_mean_span": "0.13 eV, or 20% of the shifts' mean size"}, "clean_face's_top_atoms'_binding_energies_in_r²SCAN_eV": ["Ru bonded to 9 Ru, 0.0 Å deep: 279.65", "Ru bonded to 12 Ru, 2.0 Å deep: 280.16"], "structure": {"about": "In Å, with z along the outward normal. The atoms with lines are numbered, and the rest of the species and the slab's nearest atoms follow.", "cell_ang": [[10.788, 0.0, 0.0], [-5.394, 9.343, 0.0], [0.0, 0.0, 22.0]], "atoms": ["O1 0.00 0.00 0.00", "C2 -1.23 -0.28 0.74", "C3 -1.19 -1.74 1.11", "Ru4 0.04 -0.11 -2.24", "C -1.34 0.66 1.91", "H -0.49 0.53 2.59", "H -1.37 1.70 1.57", "H -2.26 0.47 2.46", "H -2.08 -0.10 0.04", "H -1.05 -2.37 0.22", "H -0.37 -1.95 1.80", "H -2.14 -2.04 1.57", "H 0.21 0.94 0.10", "Ru -2.68 -0.10 -2.28", "Ru -1.31 -2.47 -2.28", "Ru -1.30 0.67 -4.32", "Ru 0.05 -1.66 -4.32", "Ru 1.40 0.67 -4.32", "Ru 1.40 -2.46 -2.28", "Ru 2.76 -0.10 -2.28", "Ru -1.31 2.26 -2.29", "Ru 1.40 2.26 -2.28"]}, "run_times": ["the ground state of a slab in VASP, in PBEsol and then RPBE and then r²SCAN (76 atoms): 1,893 s on 16 vCPUs (AMD EPYC).", "a core hole of a slab in VASP, in PBEsol and then RPBE and then r²SCAN, 4 runs (76 atoms): 1,298 to 2,088 s each on 16 vCPUs (AMD EPYC, Intel Xeon)."]}